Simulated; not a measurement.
{"conductor": "OsSi (CsCl type)", "space_group": "Pm-3m (221)", "shape": "a free-standing (110) film", "atoms_in_the_bare_cut's_repeat": "Os9Si9", "nominal_thickness_nm_at_r²SCAN's_lattice": 1.87, "series": ["The (110) films of OsSi (CsCl type)", "Conductors' bare films of about 1.8 nm in thickness"], "about": "The ballistic conductance counts the channels that are open along the current, with the atoms at rest. It's the most that this perfect periodic structure could pass, with ideal contacts, and isn't a resistivity: a real line conducts far less once it's longer than a mean free path, and roughness can scatter its surface's states most.", "method": "Plane-wave PAW DFT in VASP, in r²SCAN, PBEsol, RPBE and PBEsol+SOC, at 450 eV, with the datasets Si and Os, about 15 Å of vacuum and no dipole correction. The structure is r²SCAN's, and in PBEsol and RPBE it's scaled evenly to that method's own bulk volume, without being relaxed again. PBEsol+SOC adds spin–orbit coupling to PBEsol's converged potential, without further self-consistency. The self-consistent run, which gives the work function, has a Gaussian smearing of 0.06 eV, and k-points that span 60 Å or more. In its fixed potential we took the bands and their slopes at 506 k-points in r²SCAN, on a mesh that is 2 times as fine near the Fermi level. Our own script then continued each level linearly across its cell of that mesh, found the chemical potential at 300 K, and averaged the number of open channels over the electrons' energies. The bulk's values are calculated likewise, along the same direction. The nominal thickness is that of a layer that holds the conductor's atoms at the bulk's mean volume for an atom. The excess energy is at 0 K, over as much of the bulk crystal as its atoms make. 1 fΩ m² is 10⁻¹⁵ Ω m², and one quantum is 77.5 µS.", "structure_found_by": "It's a flat cut through the crystal. It keeps r²SCAN's bulk lattice along its plane, in the shortest repeat. PBEsol relaxed all its atoms, both as cut and from a shaken start with no symmetry. The shaken one ended no lower, to within 7 meV, so r²SCAN then relaxed the other. Longer repeats and other packings weren't searched, so it needn't be the lowest form, and a real film might reconstruct or break up. r²SCAN's relaxation has 0.1 eV of smearing, and k-points that span 40 Å or more. With those it also tried a start with parallel moments and one with mixed signs. No moment of 0.1 μB stayed that lowers the cell by 3 meV, so the final runs start with no spin.", "tests": "Our sums gave free electrons' exact conductance within 1% in one, two and three dimensions, but they can miscount at a node or a small gap, usually upwards, unless the mesh there is very fine. Several metals' bulk conductances are within about 1% of those that a second code, our DFT code, gave by another method, and CoSi's and CuAl2's within 3%. A finer mesh moved most tested bulks' by at most about 1%. In seven films, of Cu, Ru, Mo, NiAl, MoP, CoSi and NbAs, a cutoff of 600 eV, 5 Å more vacuum, denser k-points or a finer mesh for the bands moved r²SCAN's conductance by at most 1.1%, its excess energy by 0.4% and its work function by 0.03 eV (0.7%). ", "lab_check": "The conductance hasn't been checked against measurements. The work functions missed our check, on 24 clean faces of ten elements, in films of 1.5 nm or more, against Derry, Kern and Worth's recommended values (as arXiv:1902.07811 quotes them). On average r²SCAN's were 0.28 eV (5.9%) off, PBEsol's 0.20 eV (4.2%) and RPBE's 0.41 eV (8.7%), mostly too low, where our mark was 5%. Their changes between faces were 38 to 43% off, against a mark of 35%, though about 89% had the right sign.", "results": {"r²SCAN": {"ballistic_conductance_along": {"[001]": {"in_quanta_of_2e2_over_h_per_nm_of_width": 14.4, "per_area_of_the_cross_section_per_fOhm_m2": 0.598, "the_bulk's_per_fOhm_m2": 0.434, "over_the_bulk's": 1.38, "quanta_with_the_chemical_potential_shifted_by_eV": {"-0.2": 17.0, "-0.1": 15.6, "+0.1": 14.0, "+0.2": 14.1}, "conductivity_over_the_bulk's_if_all_states_had_one_lifetime": 0.899}, "[1-10]": {"in_quanta_of_2e2_over_h_per_nm_of_width": 10.9, "per_area_of_the_cross_section_per_fOhm_m2": 0.449, "the_bulk's_per_fOhm_m2": 0.457, "over_the_bulk's": 0.983, "quanta_with_the_chemical_potential_shifted_by_eV": {"-0.2": 14.8, "-0.1": 12.9, "+0.1": 9.68, "+0.2": 9.4}, "conductivity_over_the_bulk's_if_all_states_had_one_lifetime": 0.618}}, "density_of_states_at_the_chemical_potential_per_eV_and_atom_of_the_conductor": 0.283, "the_bulk's_density_of_states": 0.127, "work_function_eV": 5.08, "excess_energy_eV_per_atom": 0.158, "excess_energy_per_nominal_surface_J_m2": 1.87}, "PBEsol": {"lengths_scaled_by": 0.9995, "ballistic_conductance_along": {"[001]": {"in_quanta_of_2e2_over_h_per_nm_of_width": 16.0, "per_area_of_the_cross_section_per_fOhm_m2": 0.662, "the_bulk's_per_fOhm_m2": 0.445, "over_the_bulk's": 1.49, "quanta_with_the_chemical_potential_shifted_by_eV": {"-0.2": 17.5, "-0.1": 16.1, "+0.1": 15.0, "+0.2": 14.5}, "conductivity_over_the_bulk's_if_all_states_had_one_lifetime": 0.928}, "[1-10]": {"in_quanta_of_2e2_over_h_per_nm_of_width": 12.0, "per_area_of_the_cross_section_per_fOhm_m2": 0.496, "the_bulk's_per_fOhm_m2": 0.47, "over_the_bulk's": 1.05, "quanta_with_the_chemical_potential_shifted_by_eV": {"-0.2": 15.3, "-0.1": 13.7, "+0.1": 10.2, "+0.2": 9.27}, "conductivity_over_the_bulk's_if_all_states_had_one_lifetime": 0.611}}, "density_of_states_at_the_chemical_potential_per_eV_and_atom_of_the_conductor": 0.364, "the_bulk's_density_of_states": 0.135, "work_function_eV": 5.13, "excess_energy_eV_per_atom": 0.176, "excess_energy_per_nominal_surface_J_m2": 2.07}, "RPBE": {"lengths_scaled_by": 1.0104, "ballistic_conductance_along": {"[001]": {"in_quanta_of_2e2_over_h_per_nm_of_width": 15.8, "per_area_of_the_cross_section_per_fOhm_m2": 0.646, "the_bulk's_per_fOhm_m2": 0.456, "over_the_bulk's": 1.42, "quanta_with_the_chemical_potential_shifted_by_eV": {"-0.2": 17.6, "-0.1": 16.3, "+0.1": 14.9, "+0.2": 14.6}, "conductivity_over_the_bulk's_if_all_states_had_one_lifetime": 0.886}, "[1-10]": {"in_quanta_of_2e2_over_h_per_nm_of_width": 11.8, "per_area_of_the_cross_section_per_fOhm_m2": 0.484, "the_bulk's_per_fOhm_m2": 0.481, "over_the_bulk's": 1.01, "quanta_with_the_chemical_potential_shifted_by_eV": {"-0.2": 15.2, "-0.1": 13.5, "+0.1": 10.0, "+0.2": 9.39}, "conductivity_over_the_bulk's_if_all_states_had_one_lifetime": 0.588}}, "density_of_states_at_the_chemical_potential_per_eV_and_atom_of_the_conductor": 0.374, "the_bulk's_density_of_states": 0.145, "work_function_eV": 4.91, "excess_energy_eV_per_atom": 0.139, "excess_energy_per_nominal_surface_J_m2": 1.6}, "PBEsol+SOC": {"lengths_scaled_by": 0.9995, "ballistic_conductance_along": {"[001]": {"in_quanta_of_2e2_over_h_per_nm_of_width": 14.3, "per_area_of_the_cross_section_per_fOhm_m2": 0.592, "the_bulk's_per_fOhm_m2": 0.355, "over_the_bulk's": 1.67, "quanta_with_the_chemical_potential_shifted_by_eV": {"-0.2": 16.7, "-0.1": 15.9, "+0.1": 12.1, "+0.2": 12.0}, "conductivity_over_the_bulk's_if_all_states_had_one_lifetime": 1.01}, "[1-10]": {"in_quanta_of_2e2_over_h_per_nm_of_width": 9.45, "per_area_of_the_cross_section_per_fOhm_m2": 0.392, "the_bulk's_per_fOhm_m2": 0.342, "over_the_bulk's": 1.14, "quanta_with_the_chemical_potential_shifted_by_eV": {"-0.2": 12.6, "-0.1": 11.2, "+0.1": 7.34, "+0.2": 7.06}, "conductivity_over_the_bulk's_if_all_states_had_one_lifetime": 0.601}}, "density_of_states_at_the_chemical_potential_per_eV_and_atom_of_the_conductor": 0.365, "the_bulk's_density_of_states": 0.122}}, "agreement_on_the_conductance_per_area": {"[001]": {"range_across_methods_as_percent_of_their_mean": 11, "it_is": "above the bulk's in every method"}, "[1-10]": {"range_across_methods_as_percent_of_their_mean": 23, "it_is": "within 3% of the bulk's in at least one method"}}, "inside_the_film": {"about": "In r²SCAN. The shares of the conductance along [001] weigh each state by its projections on the atoms' spheres, which favour d orbitals.", "layers": 9, "spacings_of_the_top_layers_in_the_bulk_and_here_A": [[2.079, 2.067], [2.079, 2.077], [2.079, 2.079]], "percent_of_the_conductance_by_layer_from_the_top": [["OsSi", 21.4], ["OsSi", 9.6], ["OsSi", 8.5], ["OsSi", 7.2], ["OsSi", 6.6], ["OsSi", 7.2], ["OsSi", 8.5], ["OsSi", 9.6], ["OsSi", 21.4]]}, "structure_in_r²SCAN": {"repeat_A": [[2.9396, 0.0, 0.0], [0.0, 4.1573, 0.0]], "currents'_directions": {"[001]": [1.0, 0.0, 0.0], "[1-10]": [0.0, 1.0, 0.0]}, "atoms_A": [["Os", 2.94, 2.079, 7.573], ["Si", 1.47, 0.0, 7.424], ["Os", 2.94, 0.0, 9.612], ["Si", 1.47, 2.079, 9.52], ["Os", 2.94, 2.079, 11.653], ["Si", 1.47, 0.0, 11.633], ["Os", 2.94, 0.0, 13.732], ["Si", 1.47, 2.079, 13.712], ["Os", 2.94, 2.079, 15.8], ["Si", 1.47, 0.0, 15.8], ["Os", 2.94, 0.0, 17.868], ["Si", 1.47, 2.079, 17.888], ["Os", 2.94, 2.079, 19.947], ["Si", 1.47, 0.0, 19.967], ["Os", 2.94, 0.0, 21.988], ["Si", 1.47, 2.079, 22.08], ["Os", 2.94, 2.079, 24.027], ["Si", 1.47, 0.0, 24.176]]}, "run_times": ["r²SCAN relaxation of a bulk crystal, in VASP, 2 runs (2 atoms): 11 to 23 s each on 16 vCPUs (AMD EPYC, Intel Xeon).", "r²SCAN bands of a bulk crystal, in VASP (2 atoms): 184 s on 16 vCPUs (Intel Xeon).", "PBEsol relaxation of a bulk crystal, in VASP, 2 runs (2 atoms): 5 to 8 s each on 16 vCPUs (AMD EPYC).", "PBEsol bands of a bulk crystal, in VASP (2 atoms): 75 s on 16 vCPUs (AMD EPYC).", "RPBE relaxation of a bulk crystal, in VASP, 2 runs (2 atoms): 6 to 12 s each on 16 vCPUs (AMD EPYC).", "RPBE bands of a bulk crystal, in VASP (2 atoms): 102 s on 16 vCPUs (AMD EPYC).", "PBEsol bands with spin–orbit coupling of a bulk crystal, in VASP (2 atoms): 356 s on 16 vCPUs (AMD EPYC).", "PBEsol relaxation of a film, in VASP, 2 runs (18 atoms): 243 to 855 s each on 16 vCPUs (AMD EPYC, Intel Xeon).", "r²SCAN relaxation of a film, in VASP (18 atoms): 617 s on 16 vCPUs (AMD EPYC).", "r²SCAN single point of a film, in VASP, 2 runs (18 atoms): 679 to 1,009 s each on 16 vCPUs (Intel Xeon).", "r²SCAN bands of a film, in VASP (18 atoms): 4,080 s on 16 vCPUs (Intel Xeon).", "r²SCAN single point of a bulk crystal, in VASP (2 atoms): 52 s on 16 vCPUs (AMD EPYC).", "PBEsol bands of a film, in VASP (18 atoms): 2,602 s on 16 vCPUs (Intel Xeon).", "PBEsol single point of a bulk crystal, in VASP (2 atoms): 32 s on 16 vCPUs (Intel Xeon).", "RPBE bands of a film, in VASP (18 atoms): 2,756 s on 16 vCPUs (AMD EPYC).", "RPBE single point of a bulk crystal, in VASP (2 atoms): 55 s on 16 vCPUs (Intel Xeon).", "PBEsol bands with spin–orbit coupling of a film, in VASP (18 atoms): 2,379 s on 16 vCPUs (Intel Xeon)."]}